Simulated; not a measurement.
{"material": "amorphous Zn₇₀Ga₁₆Sn₁₄ oxide", "family": "amorphous oxide semiconductors", "design": {"base": "Zn", "second": "Sn", "second_percent": 14, "third": "Ga", "third_percent": 16, "fourth": null, "fourth_percent": 0}, "nominal_atomic_percent": {"Ga": 7.21, "O": 54.95, "Sn": 6.31, "Zn": 31.53}, "method": "One cell of this glass, which learned potentials quenched from the melt and DFT then relaxed. One cell's values scatter about the glass's. Springs kept the hot anions from pairing. So fast a quench leaves more disorder than a real glass has, and the composition may really crystallise or unmix. VASP then calculated the cells in r²SCAN+rVV10 at one k-point, without spin. A cell counts as relaxed if no force is over 0.15 eV/Å. A learned potential proposes how the ions follow a strain or a field, and directions in which it slides are pinned. That can leave one cell's modulus a fifth too high. The moduli are Voigt's averages, an upper bound. Neighbours are counted within 1.32 times the cation's usual distance to its three nearest anions, and their means are over the cations. The mean bond length averages each kind of bond's median. The formation energy is from the elements' crystals and molecules, whose runs had their own cutoff and k-meshes, with no correction. The electrons' responses are plain r²SCAN's. ε∞ is from our DFT code, by perturbation theory on a 3×3×3 mesh, with the cells as VASP had relaxed them. The ions' part of κ is VASP's, with Born charges from a finite field at one k-point. The spectrum is VASP's, of independent electrons on a 3×3×3 mesh, with the empty bands raised by HSE06's shift. Tauc's line is fitted where α is 30,000 to 200,000 per cm, and no gap is given where it ends well below the cells' lowest transitions. The index is at 633 nm, from our DFT code's ε∞, with that spectrum's dispersion.", "check_against_measurements": {"summary": "Against measurements on dense films and bulk glasses of oxides and oxynitrides, this method's mean error, and its root-mean-square error in a change, were: density 1% low and 5% (45 cases); Young's modulus 18% low and 21% (29 cases); index 1% high and 3% (34 cases); dielectric constant κ 3% low and 37% (76 cases); Tauc gap 13% low and 23% (31 cases, and 1 with no value). Over amorphous materials of all sorts, they were 1% high and 2% for 50 bond lengths, and 1% high and 13% for 53 coordination numbers. No formation energy or thermal conductivity was compared. Those cases had ε∞ from VASP's finite field at one k-point, so the index and κ with our DFT code's ε∞ haven't been compared with measurements.", "properties": {"density": {"bar": "met", "least_change_taken_as_resolved": "12%"}, "Young's modulus": {"bar": "missed, with an error in a change of 21% (23% among films), against a bar of 11% and 64% for predicting no change", "least_change_taken_as_resolved": "26%"}, "refractive index": {"bar": "missed, with an error in a change of 4.1% among films, against a bar of 3.5% and 19% for predicting no change", "least_change_taken_as_resolved": "7%"}, "dielectric constant κ": {"bar": "missed, with an error in a change of 37% (45% among films), against a bar of 15% and 90% for predicting no change", "least_change_taken_as_resolved": "57%"}, "mean bond length": {"bar": "missed, with an error in a change of 2.7% among films, against a bar of 2% and 22% for predicting no change", "least_change_taken_as_resolved": "4%"}, "mean coordination number": {"bar": "missed, with an error in a change of 13% (15% among films), against a bar of 10% and 69% for predicting no change", "least_change_taken_as_resolved": "17%"}}}, "atoms_in_the_cell": {"Ga": 8, "O": 56, "Sn": 6, "Zn": 32}, "density_g_per_cm3": 5.906, "youngs_modulus_gpa": 109.445, "mean_coordination": 4.522, "mean_bond_length_angstrom": 1.985, "formation_energy_ev_per_atom": -1.702, "static_dielectric_constant": 14.44, "refractive_index": 2.107, "bulk_modulus_gpa": 103.878, "shear_modulus_gpa": 41.319, "electronic_dielectric_constant": 4.213, "hse06_gap_between_levels_at_gamma_ev": 2.515, "failures": [], "structure_from_the_learned_potential": {"cubic_cell_side_angstrom": 10.639, "positions_angstrom": {"Ga": [[6.015, 2.347, 4.122], [2.368, 9.49, 5.411], [5.3, 3.799, 8.581], [2.854, 7.034, 3.321], [1.689, 10.004, 9.049], [6.881, 7.645, 5.509], [5.976, 7.149, 8.562], [10.586, 7.188, 2.523]], "O": [[7.611, 10.004, 1.71], [6.503, 5.81, 4.688], [1.737, 3.383, 6.225], [3.766, 2.755, 8.308], [9.107, 6.614, 3.603], [3.242, 5.926, 4.885], [2.746, 5.757, 7.864], [1.247, 5.994, 3.19], [8.548, 3.7, 6.523], [8.766, 3.994, 9.772], [2.706, 8.623, 6.988], [0.532, 3.268, 8.887], [2.779, 0.704, 5.468], [8.299, 4.14, 1.744], [5.332, 0.227, 6.325], [9.058, 8.906, 10.092], [7.509, 1.637, 4.793], [1.846, 8.056, 1.971], [1.515, 8.217, 9.346], [4.697, 9.354, 1.434], [4.187, 6.292, 2.231], [0.583, 6.118, 5.969], [7.507, 6.623, 9.48], [0.532, 3.336, 1.131], [4.962, 3.153, 5.409], [6.258, 8.538, 3.951], [5.614, 5.333, 7.627], [10.512, 5.881, 8.687], [0.713, 0.298, 7.719], [5.86, 1.604, 0.228], [6.531, 2.501, 8.209], [8.78, 0.958, 10.02], [0.619, 9.234, 4.947], [10.288, 3.749, 4.072], [1.974, 0.532, 2.681], [8.033, 6.692, 6.681], [9.957, 1.084, 2.202], [5.436, 4.423, 10.381], [5.013, 0.975, 3.316], [8.487, 8.878, 5.236], [2.715, 3.607, 3.487], [6.117, 9.158, 8.898], [4.521, 7.218, 9.705], [10.283, 0.989, 5.238], [3.436, 8.786, 4.064], [2.067, 5.353, 0.151], [5.883, 3.804, 2.902], [3.259, 2.496, 0.81], [3.501, 10.434, 9.192], [10.167, 6.467, 0.803], [6.998, 6.631, 1.582], [10.258, 8.255, 7.35], [9.946, 8.967, 2.376], [0.75, 0.233, 10.472], [8.459, 0.216, 7.422], [5.448, 7.763, 6.748]], "Sn": [[0.007, 4.7, 10.407], [1.321, 7.114, 7.631], [7.573, 5.382, 3.06], [9.858, 9.96, 6.345], [1.334, 4.659, 4.736], [9.464, 10.341, 0.848]], "Zn": [[4.099, 6.297, 6.586], [9.718, 2.986, 2.381], [2.301, 4.12, 1.67], [9.639, 4.224, 7.883], [3.118, 1.708, 3.711], [4.042, 1.536, 9.909], [1.481, 1.556, 1.089], [7.337, 5.007, 0.033], [5.16, 10.027, 4.55], [1.198, 1.591, 6.237], [8.338, 7.507, 0.503], [7.808, 10.015, 9.015], [5.942, 0.263, 1.616], [9.001, 7.204, 8.41], [1.549, 7.235, 0.282], [2.961, 9.641, 2.219], [4.069, 5.84, 0.262], [4.617, 9.068, 10.197], [8.135, 9.244, 3.382], [4.132, 1.817, 6.552], [0.252, 10.612, 3.526], [9.596, 7.01, 5.48], [5.523, 7.754, 2.275], [10.4, 1.487, 9.086], [2.18, 3.938, 8.045], [4.479, 4.643, 4.095], [4.632, 9.505, 7.516], [7.034, 1.33, 6.712], [5.105, 3.113, 1.251], [7.471, 2.32, 9.881], [7.117, 4.903, 6.439], [9.171, 2.583, 5.112]]}}, "structure_relaxed_by_dft": {"cubic_cell_side_angstrom": 10.619, "positions_angstrom": {"Ga": [[6.01, 2.336, 4.112], [2.366, 9.468, 5.402], [5.28, 3.794, 8.564], [2.853, 7.023, 3.313], [1.684, 9.983, 9.029], [6.867, 7.631, 5.503], [5.964, 7.142, 8.541], [10.562, 7.166, 2.521]], "O": [[7.593, 9.924, 1.669], [6.479, 5.793, 4.679], [1.758, 3.379, 6.216], [3.749, 2.738, 8.296], [9.074, 6.618, 3.606], [3.232, 5.92, 4.884], [2.739, 5.741, 7.869], [1.245, 5.968, 3.173], [8.515, 3.664, 6.507], [8.731, 3.992, 9.751], [2.704, 8.594, 6.981], [0.507, 3.253, 8.862], [2.784, 0.702, 5.458], [8.3, 4.133, 1.739], [5.339, 0.232, 6.304], [9.062, 8.88, 10.046], [7.512, 1.606, 4.761], [1.849, 8.048, 1.97], [1.502, 8.196, 9.332], [4.685, 9.338, 1.432], [4.18, 6.252, 2.228], [0.589, 6.104, 5.953], [7.486, 6.622, 9.476], [0.532, 3.326, 1.129], [4.983, 3.163, 5.413], [6.252, 8.513, 3.928], [5.593, 5.335, 7.616], [10.481, 5.87, 8.668], [0.715, 0.294, 7.693], [5.854, 1.603, 0.232], [6.515, 2.493, 8.197], [8.755, 0.957, 10.016], [0.616, 9.193, 4.928], [10.28, 3.752, 4.062], [1.961, 0.542, 2.676], [8.019, 6.665, 6.679], [9.903, 1.067, 2.21], [5.417, 4.414, 10.367], [5.004, 0.97, 3.297], [8.458, 8.875, 5.238], [2.73, 3.606, 3.486], [6.107, 9.148, 8.892], [4.496, 7.206, 9.678], [10.276, 0.984, 5.221], [3.446, 8.77, 4.055], [2.055, 5.339, 0.151], [5.886, 3.797, 2.895], [3.253, 2.494, 0.808], [3.499, 10.416, 9.163], [10.137, 6.451, 0.798], [6.984, 6.601, 1.582], [10.237, 8.238, 7.325], [9.937, 8.95, 2.369], [0.746, 0.225, 10.458], [8.469, 0.245, 7.421], [5.433, 7.768, 6.733]], "Sn": [[10.61, 4.683, 10.387], [1.314, 7.092, 7.623], [7.566, 5.36, 3.061], [9.84, 9.944, 6.328], [1.352, 4.652, 4.732], [9.454, 10.309, 0.838]], "Zn": [[4.076, 6.311, 6.585], [9.7, 2.963, 2.377], [2.289, 4.122, 1.679], [9.609, 4.237, 7.848], [3.113, 1.709, 3.701], [4.047, 1.528, 9.891], [1.483, 1.558, 1.075], [7.309, 5.017, 0.042], [5.156, 10.001, 4.537], [1.198, 1.599, 6.227], [8.311, 7.511, 0.509], [7.787, 10.016, 9.003], [5.947, 0.255, 1.607], [8.983, 7.224, 8.42], [1.533, 7.223, 0.287], [2.956, 9.638, 2.212], [4.046, 5.823, 0.25], [4.597, 9.051, 10.182], [8.121, 9.192, 3.365], [4.126, 1.82, 6.541], [0.253, 10.588, 3.518], [9.581, 7.003, 5.483], [5.508, 7.733, 2.261], [10.354, 1.472, 9.041], [2.171, 3.924, 8.051], [4.505, 4.667, 4.094], [4.629, 9.51, 7.512], [7.036, 1.344, 6.695], [5.091, 3.107, 1.259], [7.463, 2.336, 9.878], [7.086, 4.875, 6.424], [9.161, 2.574, 5.08]]}}, "run_times": ["r²SCAN response to a field in our DFT code, 4 runs (98 to 102 atoms): 27 to 31 s each on one H100."]}